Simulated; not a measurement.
{"formula": "PbAl12O19", "space_group": "P6_3/mmc", "property": "infrared spectrum", "method": {"name": "r²SCAN, from the harmonic vibrations at Γ and the Born charges", "program": "dft", "known_error": "In our tests of r²SCAN on 200 measured infrared and Raman lines of 41 crystals, half of the frequencies were within 1.6% and nine in ten within 7%, soft ones worst, but no intensity was compared with a measurement."}, "notes": ["By symmetry, the optical modes are 11A1g + 14E1g + 17E2g, seen in Raman spectra alone; 13A2u + 17E1u, seen in infrared spectra alone; and 3A1u + 4A2g + 13B1g + 4B1u + 3B2g + 12B2u + 15E2u, seen in neither.", "Only a few kinds of bond are examined in naming a mode's motion, so it may also stretch others.", "The lines are at their harmonic, transverse frequencies, and a negative one is imaginary. Stability away from Γ wasn't calculated. Intensities are areas, averaged over directions and for a mole of the formula as it's written. A relative one has the largest as 100, and is null where symmetry forbids the line. Brackets give the direction of the field that is absorbed. Only the main shares of the kinetic energy are given.", "The values leave out spin–orbit coupling.", "The remaining notes are on the crystal's structure and ground state.", "The gap in r²SCAN is typically 20 to 30% too narrow, by our tests.", "With spin–orbit coupling a gap in r²SCAN is usually too narrow, so it needn't be nearer the real one than the gap without."], "caution": "Some of these results are doubtful; see the notes after them.", "values": {"infrared_active_lines": 30, "strongest_line_cm-1": null, "as_calculated_for_the_unstable_structure": {"strongest_line_cm-1": 586, "its_intensity_km_per_mol": 5315, "total_intensity_km_per_mol": 26481, "highest_polar_longitudinal_frequency_cm-1": 892, "lines": [{"frequency_cm-1": -117, "symmetry": "A2u (∥ c)", "relative_intensity": 12, "raman_active": false, "kinetic_energy": "Al 85%"}, {"frequency_cm-1": -91, "symmetry": "B1g", "relative_intensity": null, "raman_active": false, "kinetic_energy": "Al 64%, Pb 28%"}, {"frequency_cm-1": 46, "symmetry": "E2g", "relative_intensity": null, "raman_active": true, "kinetic_energy": "Pb 95%"}, {"frequency_cm-1": 56, "symmetry": "E1u (⊥ c)", "relative_intensity": 6, "raman_active": false, "kinetic_energy": "Pb 74%"}, {"frequency_cm-1": 75, "symmetry": "E2u", "relative_intensity": null, "raman_active": false, "kinetic_energy": "Al 51%, O 49%"}, {"frequency_cm-1": 91, "symmetry": "A2u (∥ c)", "relative_intensity": 10, "raman_active": false, "kinetic_energy": "Pb 66%, O 20%"}, {"frequency_cm-1": 101, "symmetry": "B1g", "relative_intensity": null, "raman_active": false, "kinetic_energy": "Pb 66%, Al 22%"}, {"frequency_cm-1": 103, "symmetry": "E2g", "relative_intensity": null, "raman_active": true, "kinetic_energy": "O 49%, Al 47%"}, {"frequency_cm-1": 138, "symmetry": "B2u", "relative_intensity": null, "raman_active": false, "kinetic_energy": "Al 53%, O 47%"}, {"frequency_cm-1": 142, "symmetry": "E1g", "relative_intensity": null, "raman_active": true, "kinetic_energy": "Al 53%, O 47%"}, {"frequency_cm-1": 193, "symmetry": "E1u (⊥ c)", "relative_intensity": 0, "raman_active": false, "kinetic_energy": "O 52%, Al 48%"}, {"frequency_cm-1": 206, "symmetry": "A2g", "relative_intensity": null, "raman_active": false, "kinetic_energy": "O 68%, Al 32%"}, {"frequency_cm-1": 208, "symmetry": "B1u", "relative_intensity": null, "raman_active": false, "kinetic_energy": "O 69%, Al 31%"}, {"frequency_cm-1": 217, "symmetry": "B1g", "relative_intensity": null, "raman_active": false, "kinetic_energy": "Al 64%, O 32%"}, {"frequency_cm-1": 229, "symmetry": "E2g", "relative_intensity": null, "raman_active": true, "kinetic_energy": "O 69%, Al 31%"}, {"frequency_cm-1": 231, "symmetry": "E2u", "relative_intensity": null, "raman_active": false, "kinetic_energy": "Al 58%, O 42%"}, {"frequency_cm-1": 241, "symmetry": "B2g", "relative_intensity": null, "raman_active": false, "kinetic_energy": "Al 71%, O 29%"}, {"frequency_cm-1": 245, "symmetry": "A1u", "relative_intensity": null, "raman_active": false, "kinetic_energy": "Al 75%, O 25%"}, {"frequency_cm-1": 254, "symmetry": "E1u (⊥ c)", "relative_intensity": 0, "raman_active": false, "kinetic_energy": "O 66%, Al 34%"}, {"frequency_cm-1": 269, "symmetry": "A2g", "relative_intensity": null, "raman_active": false, "kinetic_energy": "O 60%, Al 40%"}, {"frequency_cm-1": 270, "symmetry": "B1u", "relative_intensity": null, "raman_active": false, "kinetic_energy": "O 56%, Al 44%"}, {"frequency_cm-1": 276, "symmetry": "A1g", "relative_intensity": null, "raman_active": true, "kinetic_energy": "Al 58%, O 42%"}, {"frequency_cm-1": 279, "symmetry": "E2u", "relative_intensity": null, "raman_active": false, "kinetic_energy": "Al 64%, O 36%"}, {"frequency_cm-1": 287, "symmetry": "E1g", "relative_intensity": null, "raman_active": true, "kinetic_energy": "Al 51%, O 49%"}, {"frequency_cm-1": 287, "symmetry": "E1u (⊥ c)", "relative_intensity": 9, "raman_active": false, "kinetic_energy": "Al 73%, O 27%"}, {"frequency_cm-1": 289, "symmetry": "E2g", "relative_intensity": null, "raman_active": true, "kinetic_energy": "Al 50%, O 50%"}, {"frequency_cm-1": 314, "symmetry": "A2u (∥ c)", "relative_intensity": 5, "raman_active": false, "kinetic_energy": "Al 63%, O 37%"}, {"frequency_cm-1": 314, "symmetry": "A1g", "relative_intensity": null, "raman_active": true, "kinetic_energy": "Al 56%, O 44%"}, {"frequency_cm-1": 315, "symmetry": "B1g", "relative_intensity": null, "raman_active": false, "kinetic_energy": "Al 69%, O 31%"}, {"frequency_cm-1": 320, "symmetry": "E2u", "relative_intensity": null, "raman_active": false, "kinetic_energy": "Al 73%, O 27%"}, {"frequency_cm-1": 321, "symmetry": "E1g", "relative_intensity": null, "raman_active": true, "kinetic_energy": "Al 77%, O 23%"}, {"frequency_cm-1": 324, "symmetry": "E2g", "relative_intensity": null, "raman_active": true, "kinetic_energy": "Al 55%, O 45%"}, {"frequency_cm-1": 334, "symmetry": "E1u (⊥ c)", "relative_intensity": 14, "raman_active": false, "kinetic_energy": "Al 53%, O 47%"}, {"frequency_cm-1": 335, "symmetry": "E1g", "relative_intensity": null, "raman_active": true, "kinetic_energy": "O 62%, Al 38%"}, {"frequency_cm-1": 335, "symmetry": "B2g", "relative_intensity": null, "raman_active": false, "kinetic_energy": "O 95%"}, {"frequency_cm-1": 335, "symmetry": "A2g", "relative_intensity": null, "raman_active": false, "kinetic_energy": "O 95%"}, {"frequency_cm-1": 337, "symmetry": "E2g", "relative_intensity": null, "raman_active": true, "kinetic_energy": "O 53%, Al 47%"}, {"frequency_cm-1": 340, "symmetry": "E1g", "relative_intensity": null, "raman_active": true, "kinetic_energy": "O 52%, Al 48%"}, {"frequency_cm-1": 343, "symmetry": "A2u (∥ c)", "relative_intensity": 12, "raman_active": false, "kinetic_energy": "Al 64%, O 36%"}, {"frequency_cm-1": 344, "symmetry": "E2g", "relative_intensity": null, "raman_active": true, "kinetic_energy": "O 80%, Al 20%"}, {"frequency_cm-1": 346, "symmetry": "E1g", "relative_intensity": null, "raman_active": true, "kinetic_energy": "O 75%, Al 25%"}, {"frequency_cm-1": 347, "symmetry": "B2u", "relative_intensity": null, "raman_active": false, "kinetic_energy": "Al 67%, O 33%"}, {"frequency_cm-1": 356, "symmetry": "E2u", "relative_intensity": null, "raman_active": false, "kinetic_energy": "O 53%, Al 47%"}, {"frequency_cm-1": 370, "symmetry": "E1u (⊥ c)", "relative_intensity": 16, "raman_active": false, "kinetic_energy": "O 69%, Al 31%"}, {"frequency_cm-1": 376, "symmetry": "E2u", "relative_intensity": null, "raman_active": false, "kinetic_energy": "O 75%, Al 25%"}, {"frequency_cm-1": 382, "symmetry": "B1g", "relative_intensity": null, "raman_active": false, "kinetic_energy": "Al 58%, O 42%"}, {"frequency_cm-1": 386, "symmetry": "E1u (⊥ c)", "relative_intensity": 47, "raman_active": false, "kinetic_energy": "Al 56%, O 44%"}, {"frequency_cm-1": 390, "symmetry": "E2g", "relative_intensity": null, "raman_active": true, "kinetic_energy": "Al 56%, O 44%"}, {"frequency_cm-1": 394, "symmetry": "A1u", "relative_intensity": null, "raman_active": false, "kinetic_energy": "O 99%"}, {"frequency_cm-1": 394, "symmetry": "B1u", "relative_intensity": null, "raman_active": false, "kinetic_energy": "O 99%"}, {"frequency_cm-1": 418, "symmetry": "E2g", "relative_intensity": null, "raman_active": true, "kinetic_energy": "O 65%, Al 34%"}, {"frequency_cm-1": 418, "symmetry": "E1u (⊥ c)", "relative_intensity": 14, "raman_active": false, "kinetic_energy": "O 65%, Al 34%"}, {"frequency_cm-1": 426, "symmetry": "E2u", "relative_intensity": null, "raman_active": false, "kinetic_energy": "O 61%, Al 39%"}, {"frequency_cm-1": 429, "symmetry": "E1g", "relative_intensity": null, "raman_active": true, "kinetic_energy": "O 90%"}, {"frequency_cm-1": 434, "symmetry": "E2u", "relative_intensity": null, "raman_active": false, "kinetic_energy": "O 63%, Al 37%"}, {"frequency_cm-1": 435, "symmetry": "B1g", "relative_intensity": null, "raman_active": false, "kinetic_energy": "O 89%"}, {"frequency_cm-1": 437, "symmetry": "A2u (∥ c)", "relative_intensity": 77, "raman_active": false, "kinetic_energy": "Al 54%, O 46%"}, {"frequency_cm-1": 437, "symmetry": "A1g", "relative_intensity": null, "raman_active": true, "kinetic_energy": "O 75%, Al 25%"}, {"frequency_cm-1": 446, "symmetry": "B2u", "relative_intensity": null, "raman_active": false, "kinetic_energy": "O 59%, Al 41%"}, {"frequency_cm-1": 452, "symmetry": "A2u (∥ c)", "relative_intensity": 0, "raman_active": false, "kinetic_energy": "O 79%, Al 21%"}, {"frequency_cm-1": 459, "symmetry": "E1g", "relative_intensity": null, "raman_active": true, "kinetic_energy": "O 57%, Al 43%"}, {"frequency_cm-1": 459, "symmetry": "E1u (⊥ c)", "relative_intensity": 17, "raman_active": false, "kinetic_energy": "Al 52%, O 48%"}, {"frequency_cm-1": 467, "symmetry": "B2u", "relative_intensity": null, "raman_active": false, "kinetic_energy": "O 69%, Al 31%"}, {"frequency_cm-1": 487, "symmetry": "E2g", "relative_intensity": null, "raman_active": true, "kinetic_energy": "O 58%, Al 42%"}, {"frequency_cm-1": 495, "symmetry": "A2u (∥ c)", "relative_intensity": 11, "raman_active": false, "kinetic_energy": "O 51%, Al 49%"}, {"frequency_cm-1": 515, "symmetry": "E2u", "relative_intensity": null, "raman_active": false, "kinetic_energy": "O 75%, Al 25%", "motion": "stretches Al–O"}, {"frequency_cm-1": 523, "symmetry": "E1g", "relative_intensity": null, "raman_active": true, "kinetic_energy": "O 75%, Al 25%"}, {"frequency_cm-1": 524, "symmetry": "E2g", "relative_intensity": null, "raman_active": true, "kinetic_energy": "O 63%, Al 37%"}, {"frequency_cm-1": 527, "symmetry": "E1u (⊥ c)", "relative_intensity": 8, "raman_active": false, "kinetic_energy": "O 55%, Al 45%", "motion": "stretches Al–O"}, {"frequency_cm-1": 527, "symmetry": "A1g", "relative_intensity": null, "raman_active": true, "kinetic_energy": "Al 60%, O 40%"}, {"frequency_cm-1": 541, "symmetry": "B2u", "relative_intensity": null, "raman_active": false, "kinetic_energy": "Al 58%, O 42%"}, {"frequency_cm-1": 552, "symmetry": "E1u (⊥ c)", "relative_intensity": 4, "raman_active": false, "kinetic_energy": "O 72%, Al 28%"}, {"frequency_cm-1": 553, "symmetry": "B1g", "relative_intensity": null, "raman_active": false, "kinetic_energy": "O 57%, Al 43%", "motion": "stretches Al–O"}, {"frequency_cm-1": 553, "symmetry": "E2u", "relative_intensity": null, "raman_active": false, "kinetic_energy": "O 71%, Al 29%"}, {"frequency_cm-1": 564, "symmetry": "A1g", "relative_intensity": null, "raman_active": true, "kinetic_energy": "Al 52%, O 48%", "motion": "stretches Al–O"}, {"frequency_cm-1": 565, "symmetry": "B2u", "relative_intensity": null, "raman_active": false, "kinetic_energy": "Al 52%, O 48%", "motion": "stretches Al–O"}, {"frequency_cm-1": 566, "symmetry": "A2u (∥ c)", "relative_intensity": 4, "raman_active": false, "kinetic_energy": "O 71%, Al 29%", "motion": "stretches Al–O"}, {"frequency_cm-1": 586, "symmetry": "E2u", "relative_intensity": null, "raman_active": false, "kinetic_energy": "O 60%, Al 40%", "motion": "stretches Al–O"}, {"frequency_cm-1": 586, "symmetry": "E1u (⊥ c)", "relative_intensity": 100, "raman_active": false, "kinetic_energy": "O 59%, Al 41%", "motion": "stretches Al–O"}, {"frequency_cm-1": 588, "symmetry": "E1g", "relative_intensity": null, "raman_active": true, "kinetic_energy": "O 69%, Al 31%", "motion": "stretches Al–O"}, {"frequency_cm-1": 589, "symmetry": "E2g", "relative_intensity": null, "raman_active": true, "kinetic_energy": "O 68%, Al 32%", "motion": "stretches Al–O"}, {"frequency_cm-1": 609, "symmetry": "E2u", "relative_intensity": null, "raman_active": false, "kinetic_energy": "O 51%, Al 49%"}, {"frequency_cm-1": 610, "symmetry": "E1u (⊥ c)", "relative_intensity": 7, "raman_active": false, "kinetic_energy": "O 51%, Al 49%"}, {"frequency_cm-1": 617, "symmetry": "B1g", "relative_intensity": null, "raman_active": false, "kinetic_energy": "O 70%, Al 29%", "motion": "stretches Al–O"}, {"frequency_cm-1": 619, "symmetry": "E1g", "relative_intensity": null, "raman_active": true, "kinetic_energy": "O 63%, Al 37%"}, {"frequency_cm-1": 622, "symmetry": "E2g", "relative_intensity": null, "raman_active": true, "kinetic_energy": "O 59%, Al 41%"}, {"frequency_cm-1": 632, "symmetry": "B2g", "relative_intensity": null, "raman_active": false, "kinetic_energy": "O 76%, Al 24%", "motion": "stretches Al–O"}, {"frequency_cm-1": 632, "symmetry": "A1u", "relative_intensity": null, "raman_active": false, "kinetic_energy": "O 76%, Al 24%", "motion": "stretches Al–O"}, {"frequency_cm-1": 632, "symmetry": "A2g", "relative_intensity": null, "raman_active": false, "kinetic_energy": "O 76%, Al 24%", "motion": "stretches Al–O"}, {"frequency_cm-1": 632, "symmetry": "B1u", "relative_intensity": null, "raman_active": false, "kinetic_energy": "O 76%, Al 24%", "motion": "stretches Al–O"}, {"frequency_cm-1": 638, "symmetry": "A1g", "relative_intensity": null, "raman_active": true, "kinetic_energy": "O 78%, Al 22%", "motion": "stretches Al–O"}, {"frequency_cm-1": 639, "symmetry": "B1g", "relative_intensity": null, "raman_active": false, "kinetic_energy": "O 86%"}, {"frequency_cm-1": 658, "symmetry": "B2u", "relative_intensity": null, "raman_active": false, "kinetic_energy": "Al 51%, O 49%", "motion": "stretches Al–O"}, {"frequency_cm-1": 658, "symmetry": "A1g", "relative_intensity": null, "raman_active": true, "kinetic_energy": "Al 68%, O 32%"}, {"frequency_cm-1": 669, "symmetry": "A2u (∥ c)", "relative_intensity": 0, "raman_active": false, "kinetic_energy": "O 59%, Al 41%", "motion": "stretches Al–O"}, {"frequency_cm-1": 676, "symmetry": "E1g", "relative_intensity": null, "raman_active": true, "kinetic_energy": "O 75%, Al 25%", "motion": "stretches Al–O"}, {"frequency_cm-1": 676, "symmetry": "B1g", "relative_intensity": null, "raman_active": false, "kinetic_energy": "Al 71%, O 29%", "motion": "stretches Al–O"}, {"frequency_cm-1": 677, "symmetry": "E2g", "relative_intensity": null, "raman_active": true, "kinetic_energy": "O 76%, Al 24%", "motion": "stretches Al–O"}, {"frequency_cm-1": 681, "symmetry": "E2g", "relative_intensity": null, "raman_active": true, "kinetic_energy": "O 74%, Al 26%", "motion": "stretches Al–O"}, {"frequency_cm-1": 682, "symmetry": "E1g", "relative_intensity": null, "raman_active": true, "kinetic_energy": "O 76%, Al 24%", "motion": "stretches Al–O"}, {"frequency_cm-1": 683, "symmetry": "E2u", "relative_intensity": null, "raman_active": false, "kinetic_energy": "O 79%, Al 21%", "motion": "stretches Al–O"}, {"frequency_cm-1": 683, "symmetry": "E1u (⊥ c)", "relative_intensity": 28, "raman_active": false, "kinetic_energy": "O 77%, Al 23%", "motion": "stretches Al–O"}, {"frequency_cm-1": 689, "symmetry": "E1u (⊥ c)", "relative_intensity": 30, "raman_active": false, "kinetic_energy": "O 77%, Al 23%", "motion": "stretches Al–O"}, {"frequency_cm-1": 690, "symmetry": "E2u", "relative_intensity": null, "raman_active": false, "kinetic_energy": "O 77%, Al 23%", "motion": "stretches Al–O"}, {"frequency_cm-1": 692, "symmetry": "A2u (∥ c)", "relative_intensity": 4, "raman_active": false, "kinetic_energy": "Al 84%, O 16%", "motion": "stretches Al–O"}, {"frequency_cm-1": 694, "symmetry": "B2u", "relative_intensity": null, "raman_active": false, "kinetic_energy": "Al 73%, O 27%"}, {"frequency_cm-1": 723, "symmetry": "E2g", "relative_intensity": null, "raman_active": true, "kinetic_energy": "O 85%, Al 15%", "motion": "stretches Al–O"}, {"frequency_cm-1": 727, "symmetry": "E1u (⊥ c)", "relative_intensity": 7, "raman_active": false, "kinetic_energy": "O 79%, Al 21%", "motion": "stretches Al–O"}, {"frequency_cm-1": 729, "symmetry": "E1g", "relative_intensity": null, "raman_active": true, "kinetic_energy": "O 87%", "motion": "stretches Al–O"}, {"frequency_cm-1": 733, "symmetry": "A2u (∥ c)", "relative_intensity": 32, "raman_active": false, "kinetic_energy": "O 68%, Al 32%", "motion": "stretches Al–O"}, {"frequency_cm-1": 734, "symmetry": "E2u", "relative_intensity": null, "raman_active": false, "kinetic_energy": "O 81%, Al 19%", "motion": "stretches Al–O"}, {"frequency_cm-1": 758, "symmetry": "B1g", "relative_intensity": null, "raman_active": false, "kinetic_energy": "O 88%", "motion": "stretches Al–O"}, {"frequency_cm-1": 758, "symmetry": "A1g", "relative_intensity": null, "raman_active": true, "kinetic_energy": "O 86%", "motion": "stretches Al–O"}, {"frequency_cm-1": 762, "symmetry": "E2g", "relative_intensity": null, "raman_active": true, "kinetic_energy": "O 61%, Al 39%", "motion": "stretches Al–O"}, {"frequency_cm-1": 763, "symmetry": "E1u (⊥ c)", "relative_intensity": 22, "raman_active": false, "kinetic_energy": "O 61%, Al 39%", "motion": "stretches Al–O"}, {"frequency_cm-1": 779, "symmetry": "A2u (∥ c)", "relative_intensity": 0, "raman_active": false, "kinetic_energy": "O 97%", "motion": "stretches Al–O"}, {"frequency_cm-1": 779, "symmetry": "B2u", "relative_intensity": null, "raman_active": false, "kinetic_energy": "O 97%", "motion": "stretches Al–O"}, {"frequency_cm-1": 799, "symmetry": "A1g", "relative_intensity": null, "raman_active": true, "kinetic_energy": "O 93%", "motion": "stretches Al–O"}, {"frequency_cm-1": 801, "symmetry": "B1g", "relative_intensity": null, "raman_active": false, "kinetic_energy": "O 90%", "motion": "stretches Al–O"}, {"frequency_cm-1": 810, "symmetry": "B2u", "relative_intensity": null, "raman_active": false, "kinetic_energy": "O 93%", "motion": "stretches Al–O"}, {"frequency_cm-1": 814, "symmetry": "A1g", "relative_intensity": null, "raman_active": true, "kinetic_energy": "O 93%", "motion": "stretches Al–O"}, {"frequency_cm-1": 833, "symmetry": "A2u (∥ c)", "relative_intensity": 0, "raman_active": false, "kinetic_energy": "O 75%, Al 24%", "motion": "stretches Al–O"}, {"frequency_cm-1": 839, "symmetry": "B2u", "relative_intensity": null, "raman_active": false, "kinetic_energy": "O 79%, Al 21%", "motion": "stretches Al–O"}, {"frequency_cm-1": 858, "symmetry": "B1g", "relative_intensity": null, "raman_active": false, "kinetic_energy": "O 67%, Al 33%", "motion": "stretches Al–O"}, {"frequency_cm-1": 864, "symmetry": "A1g", "relative_intensity": null, "raman_active": true, "kinetic_energy": "O 68%, Al 32%", "motion": "stretches Al–O"}, {"frequency_cm-1": 882, "symmetry": "B2u", "relative_intensity": null, "raman_active": false, "kinetic_energy": "O 57%, Al 43%", "motion": "stretches Al–O"}]}}, "structure": {"cell": {"a": 5.579, "c": 21.957}, "sites": [["Pb", "2c", "1/3", "2/3", 0.25], ["Al", "2a", 0, 0, 0], ["Al", "2b", 0, 0, 0.25], ["Al", "4f", "1/3", "2/3", 0.5285], ["Al", "4f", "1/3", "2/3", 0.6904], ["Al", "12k", 0.168, 0.336, 0.1085], ["O", "4e", 0, 0, 0.1494], ["O", "4f", "1/3", "2/3", 0.0541], ["O", "6h", 0.8179, 0.6358, 0.25], ["O", "12k", 0.1547, 0.3094, 0.5519], ["O", "12k", 0.4986, 0.9972, 0.1474]], "relaxed_in": "r²SCAN", "starting_structure": "a calculated one from the Materials Cloud three-dimensional crystals database, as copied in the data set Massive Atomic Diversity"}, "ground_state": {"method": "r²SCAN", "program": "dft", "energy_above_hull_meV_per_atom": 6, "magnetic_order": "none"}, "notes_on_the_results": {"notes": ["No line or strength counts as a value, since the structure is unstable.", "The Born charges, as means over directions and each element's atoms, are 3.70 for Pb, 2.95 for Al and −2.06 for O. A line's dipole needn't follow from the mean Born charges, since their principal values run from −2.62 to −1.63 for O.", "An imaginary frequency means that in r²SCAN the crystal would distort along that vibration. Moving the atoms along the vibration at 117i cm⁻¹ would lower the space group to P6_3mc.", "The remaining notes are on the crystal's structure and ground state.", "The ground state's band edges weren't searched for again with spin–orbit coupling, so its gap with that may be too wide."]}, "run_times": {"this_property": ["r²SCAN DFPT Γ-point phonons, permittivity and Born charges with their ground state (64 atoms, 32 k-points, further k-points of its own for the field's response): 5.8 min on 16 vCPUs (Intel Xeon)."]}}